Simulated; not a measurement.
{"formula": "Y2Ir2In", "space_group": "Immm", "property": "relaxed structure and formation energy", "method": {"name": "r²SCAN", "program": "dft", "known_error": "On alloys and other crystals with few anions or none in our tests, it missed measured formation enthalpies by 0.05 eV per atom and volumes by 1.5% on average. Its competing phases and elements may have used one too. Put on one zero, their energies agreed within 0.13 meV per atom in nine of ten, but about one magnetic run in fifty ended in another state."}, "notes": ["A learned potential took the relaxation's first steps, and DFT finished it. No distortion of lower symmetry was looked for, except any that an order of spins or orbitals brings, so the crystal may be unstable against one.", "The values with spin–orbit coupling rest on a further run, with no atom moved. All the others leave it out.", "The hull is built from a list of measured and predicted phases of these elements, in the same method. Most of those were relaxed by a learned potential and then loosely by DFT, which in a few left the potential's cell as it was.", "In our tests the cohesive energies of 22 transition metals missed by 0.4 eV per atom on average, and a compound carries its elements' errors in proportion.", "The states at the Fermi level are averaged over about 0.1 eV.", "The formation energy is relative to hcp Y (ferromagnetic in r²SCAN, unlike the real metal; the moments lower that metal by about 40 meV per Y atom), fcc Ir and tetragonal In.", "Our list of phases has no other structure of this formula, so none was compared."], "values": {"formation_energy_eV_per_atom": -0.849, "energy_above_hull_meV_per_atom": 0, "cohesive_energy_eV_per_atom": 5.83, "band_gap_eV": 0.0, "states_at_fermi_level_per_eV_per_atom": 0.67, "unenhanced_sommerfeld_coefficient_mJ_per_K2_per_mol_of_atoms": 1.58, "density_g_per_cm3": 10.46, "volume_Å3_per_atom": 21.49, "magnetic_order": "none", "formation_energy_with_spin_orbit_eV_per_atom": -0.84, "band_gap_with_spin_orbit_eV": 0.0, "states_at_fermi_level_with_spin_orbit_per_eV_per_atom": 0.69, "dimensions_of_bonding": 3, "is_polar": false, "nearest_neighbours_Å": {"Ir–Ir": 2.56, "Ir–In": 2.75, "Y–Ir": 2.97}, "neighbours": {"Y": "6 Ir (2 at 2.97 and 4 at 3.06 Å), 4 In (2 at 3.29 and 2 at 3.41 Å) and 1 Y at 3.42 Å", "Ir": "1 Ir at 2.56 Å, 2 In at 2.75 Å and 6 Y (2 at 2.97 and 4 at 3.06 Å)", "In": "4 Ir at 2.75 Å and 8 Y (4 at 3.29 and 4 at 3.41 Å)"}, "lowest_mixture_of_other_formulas": [{"formula": "YIrIn", "space_group": "P-62m", "share_of_atoms": 0.6, "formation_energy_eV_per_atom": -0.803, "structure_is_by_analogy": true}, {"formula": "Y4Ir3", "space_group": "R-3m", "share_of_atoms": 0.28, "formation_energy_eV_per_atom": -0.859, "structure_is_from": "Alexandria"}, {"formula": "YIr2", "space_group": "Fd-3m", "share_of_atoms": 0.12, "formation_energy_eV_per_atom": -0.872, "structure_is_from": "the Materials Project"}], "energy_above_that_mixture_meV_per_atom": -22}, "structure": {"cell": {"a": 4.376, "b": 5.892, "c": 8.336}, "sites": [["Y", "4i", 0, 0, 0.2948], ["Ir", "4g", 0, 0.2829, 0], ["In", "2b", 0, 0.5, 0.5]], "relaxed_in": "r²SCAN", "before_relaxation": {"source": "a calculated one from the Open Quantum Materials Database", "space_group": "Immm", "cell": {"a": 4.414, "b": 5.92, "c": 8.343}, "sites": [["Y", "4i", 0, 0, 0.2948], ["Ir", "4g", 0, 0.2818, 0], ["In", "2b", 0, 0.5, 0.5]]}}, "notes_on_the_results": {"notes": ["The relaxed crystal is itself among the listed phases, one from OQMD.", "No lower state came from starting with parallel or opposed spins."]}, "run_times": {"relaxation_and_ground_state": ["The learned potential PET-MAD, first guess at the structure, which DFT may not use (5 atoms): 10 s on 4 vCPUs (Intel Xeon).", "r²SCAN single point, 9 runs: from 7 s (5 atoms, 288 k-points, light settings) to 25 s (10 atoms, 144 k-points, spin-polarised, light settings) on 4 vCPUs (AMD EPYC), summing to 2.0 min.", "r²SCAN single point, 2 runs (10 atoms, 144 k-points, spin-polarised, light settings): 8 to 11 s each on 16 vCPUs (AMD EPYC).", "r²SCAN relaxation (5 atoms, 432 k-points, 7 steps): 18 s on 4 vCPUs (AMD EPYC).", "r²SCAN single point with band energies (5 atoms, 576 k-points, bands at 348 k-points): 9 s on 16 vCPUs (AMD EPYC).", "r²SCAN single point with density of states (5 atoms, 256 k-points, 2,048-point k-mesh for the density of states): 15 s on 4 vCPUs (AMD EPYC).", "r²SCAN+SOC single point with density of states (5 atoms, 256 k-points, 2,048-point k-mesh for the density of states): 19 s on 16 vCPUs (AMD EPYC).", "Together these used 24 vCPU-minutes."]}}